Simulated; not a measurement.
{"formula": "CuCdAlTe3", "space_group": "Cm", "property": "shifts of the vibrations at Γ with pressure", "method": {"name": "harmonic modes at Γ, from force constants by displacements in r²SCAN+rVV10, in cells with 2% less and more volume, with the shape and atoms relaxed", "program": "The DFT code, with our own scripts for the modes and their slopes", "known_error": "In our tests on 14 insulators without moments, half of 62 measured slopes, all under 10 cm⁻¹ per GPa, were met within 0.4, and nine in ten within 1.1."}, "notes": ["A Grüneisen parameter is −d ln ν/d ln V, and a slope is that times the frequency over the bulk modulus, both at zero pressure and 0 K.", "Under 50 cm⁻¹ neither a Grüneisen parameter nor a slope counts as a value, since a small error in the forces can change them much.", "In our tests, two codes' Grüneisen parameters differed by up to 0.15 for lines above 170 cm⁻¹, and mostly by up to 0.4 for those from 90 to 150, and none under 90 was compared. For a line near 90 cm⁻¹ that pressure softens fast, they were −5.9 and −4.4.", "Polar modes are taken at their transverse frequencies.", "The cell's angles change too, so the axes' changes needn't add up to the volume's.", "The values leave out spin–orbit coupling.", "The remaining notes are on the crystal's structure and ground state.", "r²SCAN+rVV10 puts Cu's and Ag's filled d levels too high, so such a compound's gap is typically 0.6 to 1.1 eV too narrow, and can close."], "values": {"highest_mode_slope_cm-1_per_GPa": 7.3, "highest_mode_gruneisen_parameter": 1.16, "least_gruneisen_parameter_of_modes_from_50_cm-1": -1.2, "modes": [{"frequency_cm-1": 40, "symmetry": "A″", "allowed_in": "Raman and infrared", "gruneisen_parameter": null, "slope_cm-1_per_GPa": null, "kinetic_energy_and_motion": "Te 50%, Cd 32%, Cu 18%"}, {"frequency_cm-1": 60, "symmetry": "A″", "allowed_in": "Raman and infrared", "gruneisen_parameter": -1.2, "slope_cm-1_per_GPa": -1.4, "kinetic_energy_and_motion": "Te 72%"}, {"frequency_cm-1": 68, "symmetry": "A′", "allowed_in": "Raman and infrared", "gruneisen_parameter": -0.1, "slope_cm-1_per_GPa": -0.2, "kinetic_energy_and_motion": "Te 42%, Cd 36%, Cu 18%"}, {"frequency_cm-1": 74, "symmetry": "A′", "allowed_in": "Raman and infrared", "gruneisen_parameter": 0.1, "slope_cm-1_per_GPa": 0.1, "kinetic_energy_and_motion": "Te 49%, Cd 25%, Cu 21%"}, {"frequency_cm-1": 118, "symmetry": "A′", "allowed_in": "Raman and infrared", "gruneisen_parameter": 1.6, "slope_cm-1_per_GPa": 3.5, "kinetic_energy_and_motion": "Te 84%"}, {"frequency_cm-1": 131, "symmetry": "A′", "allowed_in": "Raman and infrared", "gruneisen_parameter": 2.1, "slope_cm-1_per_GPa": 5.2, "kinetic_energy_and_motion": "Cu 36%, Te 36%, Cd 26%"}, {"frequency_cm-1": 141, "symmetry": "A′", "allowed_in": "Raman and infrared", "gruneisen_parameter": 1.7, "slope_cm-1_per_GPa": 4.6, "kinetic_energy_and_motion": "Te 55%, Cu 29%, Cd 15%"}, {"frequency_cm-1": 144, "symmetry": "A″", "allowed_in": "Raman and infrared", "gruneisen_parameter": 1.5, "slope_cm-1_per_GPa": 4.2, "kinetic_energy_and_motion": "Te 57%, Cd 43%"}, {"frequency_cm-1": 145, "symmetry": "A′", "allowed_in": "Raman and infrared", "gruneisen_parameter": 1.9, "slope_cm-1_per_GPa": 5.3, "kinetic_energy_and_motion": "Te 71%, Cu 16%"}, {"frequency_cm-1": 156, "symmetry": "A′", "allowed_in": "Raman and infrared", "gruneisen_parameter": 2.2, "slope_cm-1_per_GPa": 6.6, "kinetic_energy_and_motion": "Te 55%, Cu 29%; stretches Cu–Te"}, {"frequency_cm-1": 164, "symmetry": "A′", "allowed_in": "Raman and infrared", "gruneisen_parameter": 2.0, "slope_cm-1_per_GPa": 6.3, "kinetic_energy_and_motion": "Te 56%, Cd 25%, Cu 19%; stretches Cu–Te"}, {"frequency_cm-1": 184, "symmetry": "A″", "allowed_in": "Raman and infrared", "gruneisen_parameter": 2.43, "slope_cm-1_per_GPa": 8.6, "kinetic_energy_and_motion": "Cu 61%, Te 39%; stretches Cu–Te"}, {"frequency_cm-1": 253, "symmetry": "A″", "allowed_in": "Raman and infrared", "gruneisen_parameter": 1.81, "slope_cm-1_per_GPa": 8.8, "kinetic_energy_and_motion": "Al 83%, Te 17%; stretches Al–Te"}, {"frequency_cm-1": 314, "symmetry": "A′", "allowed_in": "Raman and infrared", "gruneisen_parameter": 1.22, "slope_cm-1_per_GPa": 7.4, "kinetic_energy_and_motion": "Al 89%; stretches Al–Te"}, {"frequency_cm-1": 328, "symmetry": "A′", "allowed_in": "Raman and infrared", "gruneisen_parameter": 1.16, "slope_cm-1_per_GPa": 7.3, "kinetic_energy_and_motion": "Al 88%; stretches Al–Te"}], "bulk_modulus_GPa": 52, "percent_change_of_axes_for_1_percent_of_volume": {"a": 0.33, "b": 0.35, "c": 0.32}}, "structure": {"cell": {"a": 14.451, "b": 4.342, "c": 6.21, "beta": 115.33}, "sites": [["Cu", "2a", 0, 0, 0], ["Cd", "2a", 0.3326, 0, 0.3168], ["Al", "2a", 0.6598, 0, 0.6341], ["Te", "2a", 0.1513, 0, 0.8802], ["Te", "2a", 0.5046, 0, 0.2199], ["Te", "2a", 0.8347, 0, 0.606]], "relaxed_in": "r²SCAN+rVV10", "starting_structure": "a calculated one, made by putting other elements into a structure from the Materials Project or the Crystallography Open Database and relaxing it with the learned potential PET-OMat"}, "ground_state": {"method": "r²SCAN+rVV10", "program": "dft", "energy_above_hull_meV_per_atom": 16, "magnetic_order": "none"}, "notes_on_the_results": {"notes": ["A separate calculation of its harmonic spectrum, by frozen waves, found no imaginary mode at its own wavevectors."]}, "run_times": {"this_property": ["r²SCAN+rVV10 relaxation in a fixed cell, 7 runs (6 atoms, 243 k-points): from 10 s (1 step) to 29 s (5 steps) on 16 vCPUs, summing to 2.0 min.", "r²SCAN+rVV10 finite-difference Γ-point phonons with their ground state, 4 runs (6 atoms): from 69 s (135 k-points) to 4.3 min (480 k-points) on 16 vCPUs (AMD EPYC), summing to 13 min.", "Together these used 4.0 vCPU-hours."]}}